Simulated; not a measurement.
{"formula": "Ba2NiRuGa6", "space_group": "R-3m", "property": "Bader charges", "method": {"name": "r²SCAN, with Bader's analysis of the density", "program": "our DFT code", "known_error": "In our tests on over 100 crystals, our DFT code's and VASP's mean charges of an element differed by 0.01 e in the median, and by about 0.3 e at most, in perchlorates, where our DFT code's match a calculation with all the electrons."}, "notes": ["A Bader charge is not an oxidation state: in a salt it's usually smaller, and in an alloy it also counts how the atoms share the space.", "Our own script averages the atoms' charges, and gives any maximum of the density on a bond between two like atoms of a non-metal or metalloid to those atoms.", "Electrons between the atoms, as in an electride, count as an atom's unless the density has a maximum there."], "structure": {"cell": {"a": 6.606, "c": 17.031}, "sites": [["Ba", "6c", 0, 0, 0.2825], ["Ni", "3a", 0, 0, 0], ["Ru", "3b", 0, 0, 0.5], ["Ga", "18h", 0.1401, 0.8599, 0.1046]], "relaxed_in": "r²SCAN", "starting_structure": "a calculated one from the Alexandria database"}, "values": {"mean_charges_e": {"Ba": 1.16, "Ni": -0.65, "Ru": -0.93, "Ga": -0.12}, "mean_basin_volumes_Å3": {"Ba": 26.7, "Ni": 17.0, "Ru": 21.9, "Ga": 20.4}}, "ground_state": {"method": "r²SCAN", "program": "our DFT code", "energy_above_hull_meV_per_atom": 48, "magnetic_order": "none"}, "run_times": {"this_property": ["Our DFT code, r²SCAN single point with Bader charges (10 atoms, 432 k-points): 49 s on 4 vCPUs (AMD EPYC)."]}}